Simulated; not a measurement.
{"step": "HCOOH* → COOH* + H*", "covered_by": "PF3*, 4 in the cell, or 3.6 a nm²", "face": "Mo(110)", "about": "Part of a network of reactions for the thermal atomic layer deposition of Mo on itself. The slab was cut from the crystal at rev-vdW-DF2's lattice (a = 3.149 Å), and is 6.7 Å thick, with its lowest 50% of atoms held. In rev-vdW-DF2's tests of this slab with Cl, CO and an adatom, a finer k-mesh than the energies' moved an energy of adsorption by up to 0.03 eV (1.5%), a wider cell (where the site was the same) by 0.02 eV (0.8%), and more held layers by 0.02 eV (0.9%), where the percentages are of those energies' mean size. ", "method": "Plane-wave PAW DFT in our DFT code. rev-vdW-DF2 made the structures and vibrations, from starts that learned potentials proposed, and r²SCAN+rVV10, optB88-vdW and RPBE are single points on those structures. optB88-vdW is close kin to rev-vdW-DF2, so their agreement shows little. RPBE has no dispersion, so it binds large fragments too weakly, to the slab and to each other. A star marks what is adsorbed. Energies are electronic, with no zero-point energy unless they say so. PET-MAD ran with D3 dispersion. The slab is Mo64, with its lowest 32 atoms held, in a cell of 1.12 nm² by 22.5 Å, with a dipole correction. Its k-mesh is 2×2 shifted for structures and 3×3 for energies, which are extrapolated from a Gaussian smearing of 0.2 eV. Each energy had a search for lower electronic states. rev-vdW-DF2's also tested for a magnet, and the other methods have spin only where it found one. In a bond or a structure the slab's atoms are marked (s) and the layer's (l), and z is from the slab's highest atom under the layer alone. Atoms count as bonded within 1.22 times the sum of their covalent radii plus 0.1 Å, and hollows of different stacking aren't told apart. Wavenumbers are with the slab held still, so by the reduced mass the stretch of a bond to one of its atoms is too low, by up to about half where that atom is much the lighter. The layer is held still too, so the stretch of a heavy atom's bond to one of its light atoms can be several times too low. The layer's copies are spectators, and whatever the equation names is added to them. Every structure has that same count, which stay whole on the slab but are arranged anew, and its energy is taken against the layer alone, as its own search arranged it, which needn't be the lowest way. What is added can squeeze the spectators into the rest of a small cell, which can cost more than on a wide face at this coverage. Only a metal atom that is added, bare or in a complex, may bond to spectators, and not if one of its ligands is their like. Any other bond to one counts as another species, and so as another step. Whether such a layer would form, or last at a process's temperature, isn't tested here. Each reactant and product is at its lowest found, in a cell of its own with the whole layer.", "the_layer_alone_in_rev-vdW-DF2": {"copies_by_their_bonds": {"P to 2 Mo": 4}}, "search": "The learned potential PET-MAD began 18 scans and 40 guesses with the bonds half made, tried tops in 64 further arrangements of the spectators, and refined the lowest. DFT tried 3 of its lowest paths, and a lower one may exist. Moves between sites, of the spectators too, are taken to be faster than the step.", "known_errors": ["Against 15 barriers of small molecules on Ru, Rh, Ir and NiAl, derived from measurements (three are those of functionals that match molecular beams, one of them RPBE), the mean absolute error was 0.41 eV (46% of the mean size) in rev-vdW-DF2, 0.50 (55%) in r²SCAN+rVV10, 0.35 (39%) in optB88-vdW and 0.16 (18%) in RPBE. On average rev-vdW-DF2 put the 7 from the gas 0.56 eV (77%) too low, the 5 splittings on the surface 0.29 eV (31%) too low and the 3 recombinations 0.28 eV (22%) too high. In rev-vdW-DF2, 29 differences between them of over 0.2 eV (0.87 on average) were 58% off, and 86% had the right sign. So rev-vdW-DF2 missed our pass mark (0.2 eV and 25%, with differences under 50% off and 85% right in sign). RPBE met it. Trends between faces are barely tested. No measured case had a halogen, a precursor or a large ligand, or was on Mo or a silicide.", "That check is of clean faces. Among spectators only two values were checked, water's binding among O on Ru and CO's barrier to burning among O on Rh (with 0.44 of a layer, against the measured 0.5), and the mean absolute error was 0.18 eV (20% of the mean size) in rev-vdW-DF2, 0.33 (37%) in r²SCAN+rVV10, 0.18 (21%) in optB88-vdW and 0.27 (30%) in RPBE. These are too few for a pass.", "A lower arrangement may exist. A fragment that is no step's reactant has seldom had such a start.", "Of 161 random states and tops on covered faces, a search twice as long from another seed found one lower by over 0.1 eV for 29 (18%), by 1.12 eV at most, and only a higher one for 25. It found one for 1 of the 2 that had none.", "In 14 random cases with no spin in the narrower cells, VASP's r²SCAN+rVV10 gave the saddles' heights over their two ends within 0.008 eV of this program's on average (1.0% of their mean size), and 0.04 eV at worst."], "outcome": "The top is a saddle that was converged on DFT's forces, with a negative curvature along its mode. DFT relaxations from its two sides gave the structures before and after it. Those could stop at 0.05 eV/Å, so either may be a shelf and no true minimum.", "top_above_the_reactants_eV": {"covered": {"rev-vdW-DF2": 0.43, "r²SCAN+rVV10": 0.47, "optB88-vdW": 0.51, "RPBE": 0.22, "range": "0.29 eV, 71% of their mean size (0.08 eV without RPBE)"}, "clean": {"rev-vdW-DF2": 0.42, "r²SCAN+rVV10": 0.41, "optB88-vdW": 0.49, "RPBE": 0.29}}, "top_above_the_free_molecule_eV": {"covered": {"rev-vdW-DF2": -1.41, "r²SCAN+rVV10": -1.61, "optB88-vdW": -1.38, "RPBE": -0.44, "range": "1.17 eV, 97% of their mean size (0.23 eV without RPBE)", "signs": "agree"}, "clean": {"rev-vdW-DF2": -1.27, "r²SCAN+rVV10": -1.53, "optB88-vdW": -1.23, "RPBE": -0.38}}, "top_above_the_products_eV": {"covered": {"rev-vdW-DF2": 0.88, "r²SCAN+rVV10": 0.9, "optB88-vdW": 0.88, "RPBE": 0.93, "range": "0.05 eV, 6% of their mean size (0.02 eV without RPBE)"}, "clean": {"rev-vdW-DF2": 0.84, "r²SCAN+rVV10": 0.94, "optB88-vdW": 0.83, "RPBE": 0.79}}, "reaction_energy_eV": {"covered": {"rev-vdW-DF2": -0.45, "r²SCAN+rVV10": -0.42, "optB88-vdW": -0.38, "RPBE": -0.71, "range": "0.33 eV, 67% of their mean size (0.07 eV without RPBE)", "signs": "agree"}, "clean": {"rev-vdW-DF2": -0.42, "r²SCAN+rVV10": -0.53, "optB88-vdW": -0.34, "RPBE": -0.51}}, "rise_of_the_top_from_the_clean_face_eV": {"rev-vdW-DF2": -0.14, "r²SCAN+rVV10": -0.09, "optB88-vdW": -0.15, "RPBE": -0.06, "range": "0.09 eV, 82% of their mean size (0.06 eV without RPBE)", "signs": "agree"}, "rates": {"about": "By transition-state theory, at kT/h over the highest in free energy of the top and the two sides, with no tunnelling, diffusion or count of equivalent paths. Where two fragments meet, a constant is per site, and is to be multiplied by both coverages. The adsorbate's atoms vibrate harmonically on a rigid slab, with imaginary modes and those under 50 cm⁻¹ raised to that, which understates the entropy of what is loosely bound. They leave out the layer's own vibrations and the entropy of its arrangements.", "°C": [200, 300, 400], "forward": {"rev-vdW-DF2_zero_point_change_to_the_top_eV": -0.16, "rev-vdW-DF2_prefactor_over_the_top_at_300_°C_per_s": "2.9e+13", "log10_rate_constant_per_s": {"rev-vdW-DF2": [10.4, 11.0, 11.5], "r²SCAN+rVV10": [10.0, 10.7, 11.2], "optB88-vdW": [9.7, 10.4, 10.9], "RPBE": [12.6, 12.9, 13.0], "range": [2.9, 2.5, 2.1], "range_without_RPBE": [0.7, 0.6, 0.6]}}, "backward": {"rev-vdW-DF2_zero_point_change_to_the_top_eV": -0.05, "rev-vdW-DF2_prefactor_over_the_top_at_300_°C_per_s": "1.2e+13", "log10_rate_constant_per_s": {"rev-vdW-DF2": [4.1, 5.7, 6.9], "r²SCAN+rVV10": [4.0, 5.6, 6.8], "optB88-vdW": [4.1, 5.7, 6.9], "RPBE": [3.6, 5.3, 6.5], "range": [0.5, 0.4, 0.4], "range_without_RPBE": [0.1, 0.1, 0.1]}}, "from_the_gas": {"about": "Of an ideal gas that is trapped at every collision, and then either leaves or takes this step, on 15 sites a nm². It assumes a free way to where the path begins, which may be a ready hole in the layer, so the real chance may be orders of magnitude lower.", "collisions_per_site_and_s_at_10_Pa": [12000.0, 11000.0, 10000.0], "log10_chance_per_collision_if_the_way_in_is_free": {"rev-vdW-DF2": [0.0, 0.0, 0.0], "r²SCAN+rVV10": [0.0, 0.0, 0.0], "optB88-vdW": [0.0, 0.0, 0.0], "RPBE": [0.0, -0.2, -0.4], "range": [0.0, 0.2, 0.4], "range_without_RPBE": [0.0, 0.0, 0.0]}}}, "in_rev-vdW-DF2": {"apart": {"HCOOH*": "O to 3 Mo; C to 1 Mo; O to 1 Mo", "H*": "H to 3 Mo", "COOH*": "O to 2 Mo; C to 2 Mo"}, "along_the_path": {"before": {"eV_against_the_top_on_the_structures_mesh": -0.44, "parting_C2–H3_Å": 1.1, "bonded": "O to 2 Mo; C to 1 Mo; O to 1 Mo"}, "top": {"eV_against_the_top_on_the_structures_mesh": 0.0, "parting_C2–H3_Å": 1.45, "bonded": "O to 2 Mo; C to 2 Mo; H to 1 Mo"}, "after": {"eV_against_the_top_on_the_structures_mesh": -0.79, "parting_C2–H3_Å": 3.08, "bonded": "O to 2 Mo; C to 3 Mo; H to 3 Mo"}}, "at_the_top": {"bonds_to_the_slab_Å": {"O1–Mo(s)": [2.21, 2.22], "C2–Mo(s)": [2.14, 2.56], "H3–Mo(s)": [1.82]}, "own_bonds_Å": {"O1–C2": 1.36, "C2–O4": 1.35, "O4–H5": 0.98}, "bader_charge_e": -0.87, "bader_charges_e": {"O1": -1.1, "C2": 0.82, "H3": -0.1, "O4": -1.07, "H5": 0.59}, "work_function_eV": {"the_layer_alone": 5.43, "with_it": 5.37}, "wavenumbers_cm-1": "634i 88 157 224 254 353 431 501 634 812 977 1149 1273 1667 3523", "to_the_nearest_spectators_Å": ["H5–F(l) 2.68", "H3–F(l) 2.91", "O4–F(l) 3.11"], "structure_Å": "O1 0.00 0.00 1.69; C2 0.30 -1.32 1.69; H3 -1.00 -1.97 1.69; O4 0.97 -1.76 2.78; H5 1.15 -1.00 3.37; Mo(s) -1.41 0.37 0.02; Mo(s) 1.34 0.25 -0.05; Mo(s) -0.51 -2.34 -0.02; F(l) 2.55 1.26 3.04; F(l) -3.54 -1.36 2.98; F(l) 3.97 -2.34 3.38"}}, "doubts": ["The barrier to getting through the layer from the gas has no estimate here, and may be what limits this step."], "run_times": ["a search for a fragment's layers with the learned potential PET-MAD (100 atoms): 1,724 s on 16 vCPUs (AMD EPYC).", "anneals by molecular dynamics, and relaxations with a learned potential, and not DFT (80 atoms): 136 s on one shared H100.", "relaxations with a learned potential, and not DFT (80 atoms): 2 s on one shared H100.", "rev-vdW-DF2 relaxation of a slab in our DFT code, 4 runs (80 atoms): 126 to 213 s each on 16 vCPUs (AMD EPYC).", "rev-vdW-DF2 single point on a slab in our DFT code, with a search for lower electronic states, 3 runs (80 to 85 atoms): 33 to 411 s each on 16 vCPUs (AMD EPYC).", "a search for a fragment's poses with the learned potential PET-MAD (69 atoms): 295 s on 16 vCPUs (AMD EPYC).", "a search for a step's saddles with the learned potential PET-MAD, 2 runs (69 to 85 atoms): 465 to 1,440 s each on 16 vCPUs (AMD EPYC, Intel Xeon).", "a search for a fragment's poses among spectators with the learned potential PET-MAD (85 atoms): 396 s on 16 vCPUs (AMD EPYC).", "rev-vdW-DF2 search for a saddle and its ends in our DFT code, with the learned potential PET-MAD choosing the steps (85 atoms): 900 s on 16 vCPUs (AMD EPYC).", "r²SCAN+rVV10 single point on a slab in our DFT code, with a search for lower electronic states, 2 runs (80 to 85 atoms): 118 to 134 s each on 16 vCPUs (AMD EPYC).", "optB88-vdW single point on a slab in our DFT code, with a search for lower electronic states, 2 runs (80 to 85 atoms): 39 to 169 s each on 16 vCPUs (AMD EPYC, Intel Xeon).", "RPBE single point on a slab in our DFT code, with a search for lower electronic states, 2 runs (80 to 85 atoms): 34 to 37 s each on 16 vCPUs (AMD EPYC).", "rev-vdW-DF2 force constants of an adsorbate by finite differences in our DFT code (85 atoms): 550 s on 16 vCPUs (AMD EPYC)."]}